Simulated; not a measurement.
{"formula": "Zn", "space_group": "P6_3/mmc", "property": "relaxed structure and ground state", "method": {"name": "vdW-DF3-opt2", "program": "VASP 6.6.1", "in_general": "The crystal is relaxed with density functional theory in VASP, a plane-wave PAW code, using vdW-DF3-opt2, a nonlocal van der Waals functional, with spin. DFT starts from a learned potential's guess (PET-MAD or PET-OMat) where that lies near the starting structure, and from the starting structure too where the guess goes far. A few collinear magnetic orders are tried wherever a moment survives, and the relaxation keeps the starting symmetry unless such an order lowers it. All this is at 0 K, for perfectly ordered crystals, without zero-point energy, spin–orbit coupling or a Hubbard U. VASP gives the energies, forces and stresses, and our own optimiser moves the atoms and the cell, with the stress corrected for the finite cutoff."}, "structure": {"cell": {"a": 2.593, "c": 5.167}, "sites": [["Zn", "2c", "1/3", "2/3", 0.25]], "relaxed_in": "vdW-DF3-opt2", "starting_structure": "a measured one from the Crystallography Open Database", "before_relaxation": {"space_group": "P6_3/mmc", "cell": {"a": 2.665, "c": 4.947}, "sites": [["Zn", "2c", "1/3", "2/3", 0.25]]}}, "values": {"volume_Å3_per_atom": 15.04, "density_g_per_cm3": 7.22, "formation_energy_eV_per_atom": 0.0, "band_gap_eV": 0.0, "magnetic_order": "none"}, "measured": ["Measured at an unlisted temperature: a = 2.665 Å and c = 4.947 Å (Wyckoff, Crystal Structures, volume 1, 1963; COD 9008522). The relaxed volume is 1.1% smaller."], "notes_on_the_results": {"notes": ["Relaxed Zn: space group P6_3/mmc, 2 atoms in the primitive cell, 15.04 Å³ per atom, 7.22 g/cm³", "Neighbours: Zn has 12 Zn (6 at 2.59 and 6 at 2.99 Å) [anticuboctahedron].", "DFT ends in this structure both from the starting structure and from a learned potential's guess.", "Formation energy: 0.000 eV per atom, from hcp Zn (space group P6_3/mmc).", "Magnetism: no moments. No lower state came from starting with parallel spins.", "Band gap (vdW-DF3-opt2): none, so it is a metal. The density of states at the Fermi level, averaged over about 0.1 eV, is 0.19 per eV per atom."]}, "run_times": {"this_calculation": ["VASP, vdW-DF3-opt2 single point, 4 runs (2 atoms, light settings): from 9 s (196 k-points, spin-polarised) to 17 s (1,800 k-points) on 16 vCPUs, summing to 51 s.", "The learned potential PET-OMat, finite-difference Hessian to precondition DFT's relaxation, 7 runs (2 atoms): 8 to 10 s each on 4 vCPUs (AMD EPYC), summing to 63 s.", "VASP, vdW-DF3-opt2 relaxation, 7 runs (2 atoms): from 31 s (847 k-points, 5 steps) to 2.0 min (2,048 k-points, 9 steps) on 16 vCPUs, summing to 9.1 min.", "VASP, vdW-DF3-opt2 single point with band energies (2 atoms, 1,800 k-points, bands at 272 k-points): 20 s on 16 vCPUs (AMD EPYC).", "Together these used 2.8 vCPU-hours."]}}